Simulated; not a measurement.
{"formula": "Cs2Sc2TiS6", "space_group": "C2/m", "property": "band gap", "method": {"name": "HSE06, without phonons or spin–orbit coupling, but for the values that name the coupling", "program": "dft", "known_error": "In our tests on 150 semiconductors to which it gave 1 to 4 eV, HSE06 missed the measured gap by 0.3 eV on average, and was up to about 1 eV too narrow in ionic ones."}, "notes": ["Coordinates of k are in the reciprocal axes of the conventional cell."], "values": {"band_gap_eV": 1.97, "gap_type": "indirect", "valence_top_at": "Γ", "conduction_bottom_at": "zone-boundary point k = (0, 1, 0)", "least_direct_gap_eV": 2.29, "least_direct_gap_at": "Γ", "band_gap_with_spin_orbit_eV": 1.94}, "structure": {"cell": {"a": 6.401, "b": 11.062, "c": 8.405, "beta": 105.38}, "sites": [["Cs", "4g", 0, 0.1683, 0], ["Sc", "4h", 0, 0.3328, 0.5], ["Ti", "2c", 0, 0, 0.5], ["S", "4i", 0.261, 0, 0.3301], ["S", "8j", 0.2201, 0.1584, 0.6715]], "relaxed_in": "r²SCAN+rVV10", "starting_structure": "a calculated one from the Alexandria database"}, "ground_state": {"method": "r²SCAN+rVV10", "program": "dft", "energy_above_hull_meV_per_atom": 29, "band_gap_eV": 1.28, "magnetic_order": "none"}, "notes_on_the_results": {"notes": ["The gap with spin–orbit coupling is HSE06's, less the 0.03 eV that the coupling takes from the gap in r²SCAN on this structure."]}, "run_times": {"this_property": ["HSE06 single point with band energies (11 atoms, 63 k-points, bands at 7 k-points): 25 s on 16 vCPUs (Intel Xeon).", "r²SCAN single point, 2 runs (11 atoms): 10 s (36 k-points) and 21 s (144 k-points) on 4 vCPUs (Intel Xeon).", "r²SCAN single point with band energies (11 atoms, 36 k-points, bands at 83 k-points): 9 s on 16 vCPUs (Intel Xeon).", "r²SCAN single point with band energies (11 atoms, 36 k-points, bands at 37 k-points): 22 s on 4 vCPUs (Intel Xeon).", "r²SCAN+SOC single point with band energies (11 atoms, 36 k-points, with a search for the band edges over many further k-points): 11 s on 16 vCPUs (Intel Xeon).", "Together these used 16 vCPU-minutes.", "Of these, the runs added for a study of the band edges with spin–orbit coupling (methods run: r²SCAN, r²SCAN+SOC) used 8.9 vCPU-minutes.", "A calculation may also rest on runs that weren't added for it."]}}